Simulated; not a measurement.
{"formula": "CoNi4Cu5", "space_group": "C2/m", "property": "magnetic ground state among collinear orders", "method": {"name": "r²SCAN", "program": "dft", "known_error": "On metals of V to Ni other than oxides and halides in our tests, it told rightly whether a magnet has a net moment or is an antiferromagnet in 82 of 96, made strong magnets' net moments 14% too large on average, and gave moments to 13 of 22 that have no magnetic order. Its competing phases and elements may have used any of our builds. Put on one zero, their energies agreed within 0.13 meV per atom in nine of ten, but about one magnetic run in fifty ended in another state."}, "notes": ["The moments are spins alone, and a site's is that within a sphere whose radius is about 0.4 of its atom's shortest bond.", "A label such as Ni1 counts that element's sites, in the structure's order.", "Moments that are too large can reverse the polarisation's sign, as they do in iron.", "r²SCAN puts the magnetic metals Cr, Fe and Co too low in energy beside many of their compounds, so one that has been made can seem unstable, most of all where that element is among its competing phases.", "In our tests r²SCAN made most magnetic metals' net moments too large, a few by over half. A weak moment can be several times too large, and even a large one may not be real."], "caution": "Some of these results are doubtful; see the notes after them.", "structure": {"cell": {"a": 12.755, "b": 3.559, "c": 4.986, "beta": 103.51}, "sites": [["Co", "2a", 0, 0, 0], ["Ni", "4i", 0.1978, 0, 0.0928], ["Ni", "4i", 0.4022, 0, 0.7153], ["Cu", "2c", 0, 0, 0.5], ["Cu", "4i", 0.2016, 0, 0.596], ["Cu", "4i", 0.3979, 0, 0.2091]], "relaxed_in": "r²SCAN", "starting_structure": "a calculated one from the Alexandria database"}, "values": {"magnetic_order": "ferromagnetic", "kind_of_order_is_decided_in_this_method": false, "net_moment_μB_per_formula_unit": 3.75, "magnetisation_T": 0.4, "site_moments_μB": {"Co": 2.07, "Ni1": 0.48, "Ni2": 0.47}, "spin_polarisation_at_fermi_level_percent": -54, "list_of_orders": [{"order": "parallel spins", "energy_meV_per_magnetic_atom": 0}, {"order": "spins opposed in none of the Co–Co pairs at 3.56 Å, all at 4.99 Å and none at 6.62 Å", "energy_meV_per_magnetic_atom": 0.7}, {"order": "spins opposed in none of the Co–Co pairs at 3.56 Å, none at 4.99 Å and half at 6.62 Å", "energy_meV_per_magnetic_atom": 36}, {"order": "spins opposed in none of the Co–Co pairs at 3.56 Å, none at 4.99 Å and all at 6.62 Å", "energy_meV_per_magnetic_atom": 66}, {"order": "spins opposed in all of the Co–Co pairs at 3.56 Å, all at 4.99 Å and half at 6.62 Å", "energy_meV_per_magnetic_atom": 147}]}, "ground_state": {"method": "r²SCAN", "program": "dft", "energy_above_hull_meV_per_atom": 72}, "notes_on_the_results": {"notes": ["By their coarse meshes of k-points, the list's energies can be several meV off.", "The polarisation is averaged over about 0.1 eV, and is negative since it favours the minority spin.", "The magnetic order is undecided, since the lowest states are too close to rank with confidence. One of them has opposed spins and no net moment, and the values are for another.", "This is the lowest state found from ten collinear starts. The list's distances and energies, per Co, are from rougher runs with fewer k-points, on the structure relaxed from parallel spins. With the full k-points, and relaxed only where that promised a gain, the best other state lies 2.4 meV per Co higher. The list leaves out further states, from +72 up."]}}